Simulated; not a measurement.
{"formula": "Ti2In5", "space_group": "P4/mbm", "property": "surface energy and work function", "of": {"face": "(1 1 0)", "termination": "2 In (out of TiIn2), with Ti (out of TiIn2) at 2.01 Å and 2 In at 2.93 Å beneath it as cut"}, "method": {"name": "r²SCAN on a slab", "program": "dft", "known_error": "In our r²SCAN tests on four faces of Fe and Ni, work functions were 0.25 to 1.0 eV too low, and Fe's mean surface energy matched measurement; other magnets' are untested."}, "notes": ["The slab was started in the crystal's magnetic order, and no other was tried at the face.", "The surface stress is rough: in our test on one face of a metal, it went from 0.8 to 1.9 N/m with the mesh and the thickness.", "The moments are sizes, for each element's outermost atoms, however deep those lie. Each is within a sphere whose radius is about 0.4 of its atom's shortest bond, so a change in that bond at the face changes the value by that alone.", "The cut isn't flat, but goes round some atoms.", "The cut breaks 18.8 In–In (3.01 to 3.07 Å) and 18.8 Ti–In (3.08 Å) bonds per nm², for the two new faces together.", "The slab is bare and stoichiometric. A learned potential (PET-OMat) chose its cut and starting positions, from which r²SCAN relaxed it, with its middle held. A reconstruction may have been missed, and no other thickness was tried.", "The remaining notes are on the crystal's structure and ground state.", "r²SCAN can give a metal moments that are too large, or that the real one lacks, and can choose the wrong order."], "structure": {"cell": {"a": 10.026, "c": 3.004}, "sites": [["Ti", "4g", 0.1798, 0.6798, 0], ["In", "2c", 0, 0.5, 0.5], ["In", "8j", 0.064, 0.207, 0.5]], "relaxed_in": "r²SCAN", "starting_structure": "a measured one from the Crystallography Open Database", "slab": {"atoms": 28, "thickness_A": 14.2, "surface_cell": {"a": 3.0, "b": 14.18, "gamma": 90.0}}}, "values": {"surface_energy_J_per_m2": 1.08, "work_function_eV": 4.31, "tensile_surface_stress_averaged_over_directions_N_per_m": 1.9, "outer_atoms_move_out_from_slab_middle_A": {"In": 0.06}, "moment_within_spheres_of_topmost_atoms_μB": {"Ti": 1.03}, "their_moment_within_spheres_in_the_crystal_μB": {"Ti": 0.81}}, "ground_state": {"method": "r²SCAN", "program": "dft", "energy_above_hull_meV_per_atom": 0, "magnetic_order": "antiferromagnetic"}, "notes_on_the_results": {"notes": ["Another cut of this face gives 1.09 J/m²."]}, "run_times": {"this_property": ["The learned potential PET-OMat, first guess at the structure, which DFT may not use (14 atoms): 11 s on 4 vCPUs (AMD EPYC).", "The learned potential PET-OMat, screening and relaxations of candidate slabs, 3 runs (at most 96 atoms): from 45 s (1 face) to 2.0 min (9 faces) on 16 vCPUs (Intel Xeon), summing to 3.5 min.", "r²SCAN relaxation in a fixed cell, 6 runs (spin-polarised, cell with vacuum): from 4.2 min (28 atoms, 36 k-points, 3 steps) to 67 min (56 atoms, 24 k-points, 5 steps) on 16 vCPUs (AMD EPYC), summing to 3.0 h.", "r²SCAN single point, 2 runs (56 atoms, 36 k-points, spin-polarised, cell with vacuum): 10 to 12 min each on 32 vCPUs.", "r²SCAN single point, 8 runs (spin-polarised): from 2.0 min (14 atoms, 756 k-points) to 33 min (56 atoms, 54 k-points, cell with vacuum) on 16 vCPUs, summing to 70 min.", "Together these used 80 vCPU-hours.", "These runs were for 6 cuts of its faces together."]}}